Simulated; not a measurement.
{"formula": "K2PuO4", "space_group": "I4/mmm", "property": "magnetic ordering temperature, exchange couplings and magnons", "method": {"name": "r²SCAN+U (U = 1 eV on Pu) fit to collinear orders' energies, with a classical Monte Carlo", "program": "The DFT code and UppASD 6.0.2", "known_error": "Our tests had too few crystals with such spins to give its error."}, "notes": ["The couplings are from the energies of collinear orders, with the relaxed crystal held. 14 runs were made, in cells of up to 28 atoms. The k-meshes have 24 to 36 points. The order's distortion, which is averaged out of the structure, is left out of these runs too. It lowers the calculated order, so the model can understate that order's stability and its ordering temperature.", "The Curie–Weiss temperature is much rougher than an ordering temperature, and can have the wrong sign where couplings compete.", "With the same couplings, quantum spins S would have mean-field and Curie–Weiss temperatures (S + 1)/S times as large as these classical ones.", "With a U the couplings and magnons may still be too strong. Classical spins order too low, which can hide that in the temperature.", "The remaining notes are on the crystal's structure and ground state.", "r²SCAN+U can choose the wrong magnetic order, or give one to a crystal that really has none."], "caution": "Some of these results are doubtful; see the notes after them.", "values": {"neel_temperature_K": null}, "structure": {"cell": {"a": 4.334, "c": 12.961}, "sites": [["K", "4e", 0, 0, 0.3539], ["Pu", "2a", 0, 0, 0], ["O", "4c", 0, 0.5, 0], ["O", "4e", 0, 0, 0.1449]], "relaxed_in": "r²SCAN+U (U = 1 eV on Pu)", "starting_structure": "a calculated one from the Materials Project"}, "ground_state": {"method": "r²SCAN+U", "program": "dft", "energy_above_hull_meV_per_atom": 0, "magnetic_order": "antiferromagnetic"}, "notes_on_the_results": {"notes": ["Because of the f moments of Pu, none of the figures below is given as a value.", "They are fitted to E = −Σ J e·e over pairs of unit vectors, so a positive J favours parallel spins. There are 4 couplings, out to 8.7 Å, which take in those of longer bonds. Of the couplings, 1 is too small to tell from none, and taken as none. The fit misses the energies by 0.01 meV per spin, where those energies span 17 meV per spin. The spins are Pu 2.0 μB, by the orders' net moments. Spin–orbit coupling is left out, and the functional describes the f moments of Pu badly, so what follows may be far from the truth.", "The chief couplings in meV, each with the first atom's number of such neighbours and how their spins lie: Pu–Pu −4.20 (4 at 4.33 Å, opposed), +0.06 (4 at 6.13 Å, parallel), −0.04 (4 at 8.67 Å, parallel).", "All of one atom's couplings add up to: Pu +16.9 meV. In such a sum each counts as positive where it favours this order. In the model, parallel spins lie 17 meV per spin above this order, with the structure held.", "In the model this order is stable against every small turn, so no spiral, canting or other order lies lower.", "In a classical Monte Carlo (UppASD) it orders at 27 K, against 65 K in mean field. In one direction its order has next to no stiffness, since its layers or chains are hardly coupled or since couplings cancel, and a lone layer or chain of such spins never quite orders. So the Monte Carlo's figure is only an estimate: the temperature at which the order spreads across the finite sample that was simulated, or across one of its layers. Whether and where the real crystal orders would depend on its anisotropy and on quantum fluctuations, which are left out. The Curie–Weiss temperature is −65 K for these classical spins.", "Magnons, by UppASD's linear spin-wave theory without anisotropy: their band is 17 meV wide, and long waves travel at 7.8 km/s in the fastest direction. The long waves' speed in the slowest direction couldn't be settled.", "The remaining notes are on the crystal's structure and ground state.", "The ground state's moments on plutonium are the spins alone, without the orbital moments that spin–orbit coupling brings. The real moments on plutonium, and their order, may be quite different, or they may vanish.", "An order of the f orbitals strains the crystal by up to 0.3% and shifts atoms by up to 0.04 Å, which is averaged out in the structure that is given."]}, "run_times": {"this_property": ["r²SCAN+U single point, 10 runs (spin-polarised): from 32 s (14 atoms, 36 k-points) to 2.5 min (28 atoms, 24 k-points) on 4 vCPUs (Intel Xeon), summing to 14 min.", "r²SCAN+U single point, 4 runs (28 atoms, 24 k-points, spin-polarised): 27 to 64 s each on 16 vCPUs (Intel Xeon), summing to 3.1 min.", "UppASD, classical Heisenberg Monte Carlo temperature scan with the model's ground state and spin waves (2 spins and 12 couplings per cell, supercells of some thousands of spins): 42 s on 16 vCPUs (AMD EPYC).", "Together these used 1.9 vCPU-hours."]}}